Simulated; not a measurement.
{"formula": "VRhP", "space_group": "P-62m", "property": "altermagnetism and spin splitting", "method": {"name": "r²SCAN", "program": "dft", "known_error": "Its classing of a given order agreed with a second analysis for all 137 antiferromagnets in our tests, so it is as sure as the calculated order and structure."}, "notes": ["The remaining notes are on the crystal's structure and ground state.", "r²SCAN can give a metal moments that are too large, or that the real one lacks, and can choose the wrong order.", "r²SCAN's large moments on V made several metals' volumes over 5% too large in our tests."], "caution": "The crystal's structure or ground state is in some doubt; see the notes after the results.", "structure": {"cell": {"a": 6.116, "c": 3.686}, "sites": [["V", "3f", 0.4082, 0, 0], ["Rh", "3g", 0.7401, 0, 0.5], ["P", "1a", 0, 0, 0], ["P", "2d", "1/3", "2/3", 0.5]], "relaxed_in": "r²SCAN", "starting_structure": "a calculated one from the Open Quantum Materials Database"}, "values": {"is_altermagnet": false, "largest_spin_moment_within_a_sphere_μB": 1.63}, "ground_state": {"method": "r²SCAN", "program": "dft", "energy_above_hull_meV_per_atom": 35, "magnetic_order": "antiferromagnetic"}, "notes_on_the_results": {"notes": ["In the calculated order, spins are opposed in 2/3 of the V–V pairs at 3.21 Å and in all at 3.69 Å. The real crystal's pattern can be another.", "It isn't an altermagnet, since a translation takes one spin's atoms to the other's, which makes the two spins' bands the same at every k-point. None of the orders that were searched is one.", "The remaining notes are on the crystal's structure and ground state.", "The crystal lies 35 meV per atom above another structure of this formula, one built by analogy with a form of NbRhP, in space group Pnma.", "A non-collinear magnetic order, of which none was calculated, is likely to be lower.", "In its magnetic order, a distortion shifts atoms by up to 0.02 Å, which is averaged out in the structure that is given.", "The ground state's bands, in r²SCAN, touch or overlap only slightly, and that functional can close a real gap."]}}